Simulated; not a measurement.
{"formula": "CsLiVCl6", "space_group": "P312", "property": "effective masses", "method": {"name": "r²SCAN+U+rVV10 without spin–orbit coupling or phonons, as the bare bands' conductivity masses, averaged over each edge's carriers at 300 K", "program": "The DFT code and BoltzTraP2 26.3.1"}, "notes": ["A carrier's mass is the harmonic mean over directions.", "The distance to the next band is the least at one k-point, among the states within 0.1 eV of the edge.", "A density-of-states mass is that of one band with both spins which would hold as many carriers.", "The moments are held in their order, which a real crystal may have lost at 300 K. Another order, even of nearly the same energy, can halve or double a heavy mass.", "These masses can depend strongly on the U, and with the same U two codes differed by a quarter in one of our tests. Real carriers in such a crystal may hop as small polarons, which are left out.", "Coordinates of k are in the reciprocal axes of the conventional cell.", "The remaining notes are on the crystal's structure and ground state.", "In our tests on five chlorides and bromides, the gap in r²SCAN with a U was up to 1.5 eV too narrow.", "r²SCAN+U+rVV10 can choose the wrong magnetic order, or give one to a crystal that really has none.", "A U can give moments to a compound with one d electron that really has none, as it does the metal SrVO₃, and VO₂, whose ions really pair."], "caution": "Some of these results are doubtful; see the notes after them.", "structure": {"cell": {"a": 6.31, "c": 7.664}, "sites": [["Cs", "1a", 0, 0, 0], ["Li", "1d", "1/3", "2/3", 0.5], ["V", "1f", "2/3", "1/3", 0.5], ["Cl", "6l", 0.3806, 0.0219, 0.6753]], "relaxed_in": "r²SCAN+U+rVV10 (U = 1 eV on V)", "starting_structure": "a calculated one from the Alexandria database"}, "values": {"electron_mass_mₑ": 18, "electron_masses_by_direction_mₑ": {"in the ab plane": 16, "along c": 21}, "electron_density_of_states_mass_mₑ": 12, "effective_density_of_conduction_states_at_300_K_per_cm3": 1.1e+21, "conduction_bottom_at": "near k = (0.33, 0.33, 0.38)", "distance_to_the_next_conduction_band_of_its_spin_eV": 0.0, "distance_to_the_conduction_bottom_of_the_other_spin_eV": 0.85, "hole_mass_mₑ": 13, "hole_masses_by_direction_mₑ": {"in the ab plane": 10, "along c": 21}, "hole_density_of_states_mass_mₑ": 7.9, "effective_density_of_valence_states_at_300_K_per_cm3": 5.5e+20, "valence_top_at": "near k = (0.33, 0.33, 0.38)", "distance_to_the_next_valence_band_of_its_spin_eV": 0.41, "distance_to_the_valence_top_of_the_other_spin_eV": 0.5}, "ground_state": {"method": "r²SCAN+U+rVV10", "program": "dft", "energy_above_hull_meV_per_atom": 61, "magnetic_order": "ferromagnetic", "kind_of_order_is_decided_in_this_method": false}, "notes_on_the_results": {"notes": ["The gap of these bands, 1.12 eV, is well under HSE06's, 2.48, but HSE06 can overstate the gaps of such compounds, so either may be the nearer.", "The remaining notes are on the crystal's structure and ground state.", "The magnetic order is undecided, since the lowest states are too close to rank with confidence."], "on_the_method": {"known_error": "We have no test on magnets or on bands as narrow as its electrons' and holes', whose masses depend strongly on the functional and the U, and whose real carriers often hop as small polarons."}}, "run_times": {"this_property": ["r²SCAN+U+rVV10 single point with band energies, 5 runs (9 atoms, 192 k-points, spin-polarised): from 13 s (bands at 40 k-points) to 71 s (bands at 320 k-points) on 16 vCPUs (Intel Xeon), summing to 2.6 min.", "BoltzTraP2, band interpolation and Boltzmann transport (9 atoms, 4 bands, 53 irreducible k-points): 3 s on 4 vCPUs (AMD EPYC).", "Together these used 43 vCPU-minutes."]}}